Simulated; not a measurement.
{"formula": "BaSrMn2O6", "space_group": "P6_3/mmc", "property": "dielectric response", "method": {"name": "r²SCAN+U (U = 1.7 eV on Mn) finite displacements for the vibrations and the Born charges, by forces and Berry phases, and HSE06 perturbation theory for the electronic permittivity, at 0 K, in its magnetic order", "program": "dft", "known_error": "In our tests of this method on magnetic insulators in which HSE06 gave a value, most of them with a U, the electronic permittivity was typically 5% from the measured one (12 crystals, whose mean errors reached 10%), and the static one typically 7% (15, many measured at room temperature, whose mean errors reached 21%)."}, "notes": ["Perturbation theory here doesn't take r²SCAN with spin, so the electronic permittivity is HSE06's, on the same structure.", "The indices and the reflectance, at normal incidence, hold well below the gap and above the vibrations, and the polarisability is by Clausius and Mossotti's relation. A single permittivity is a mean over directions, and the single index and the reflectance follow from the mean electronic permittivity. The principal indices are listed lowest first, and the birefringence is their spread.", "Tensors have x along a and y in the plane of a and b, and a Born tensor is that of the atom at its site's listed position, with a row for each direction of the field. An element's sites are numbered in the structure's order.", "The listed frequencies are harmonic, at Γ and transverse, with each degenerate set given once. Stability away from Γ wasn't calculated.", "The remaining notes are on the crystal's structure and ground state.", "In our tests on oxides, the gap in r²SCAN with a U missed measured ones by 0.5 eV on average, and was about as often too wide as too narrow.", "r²SCAN+U can choose the wrong magnetic order, or give one to a crystal that really has none."], "structure": {"cell": {"a": 5.566, "c": 9.108}, "sites": [["Ba", "2a", 0, 0, 0], ["Sr", "2c", "1/3", "2/3", 0.25], ["Mn", "4f", "1/3", "2/3", 0.6122], ["O", "6g", 0.5, 0, 0], ["O", "6h", 0.8146, 0.6292, 0.25]], "relaxed_in": "r²SCAN+U (U = 1.7 eV on Mn)", "starting_structure": "a calculated one from the Materials Project"}, "values": {"static_permittivity": 20.8, "electronic_permittivity": 5.41, "ionic_permittivity": 15.4, "refractive_index": 2.33, "principal_refractive_indices": [2.23, 2.23, 2.507], "birefringence": 0.276, "reflectance_below_the_gap": 0.159, "electronic_polarisability_Å3_per_formula_unit": 17.4, "static_permittivity_tensor": [[16.6, 0, 0], [0, 16.6, 0], [0, 0, 29.1]], "electronic_permittivity_tensor": [[4.97, 0, 0], [0, 4.97, 0], [0, 0, 6.28]], "born_charges_e": [{"site": "Ba", "mean": 3.13, "tensor": [[3.35, 0, 0], [0, 3.35, 0], [0, 0, 2.69]]}, {"site": "Sr", "mean": 2.53, "tensor": [[2.51, 0, 0], [0, 2.51, 0], [0, 0, 2.55]]}, {"site": "Mn", "mean": 4.62, "tensor": [[3.94, 0, 0], [0, 3.94, 0], [0, 0, 6.0]]}, {"site": "O1", "mean": -2.8, "tensor": [[-1.53, 0, 0], [0, -3.96, -1.7], [0, -2.18, -2.89]]}, {"site": "O2", "mean": -2.17, "tensor": [[-1.17, 0, 0], [0, -2.49, 0], [0, 0, -2.85]]}], "infrared_active_frequencies_cm-1": [87, 122, 137, 159, 170, 338, 363, 432, 445, 535, 577, 701], "permittivity_that_each_adds": [1.62, 1.35, 1.63, 2.34, 0.93, 2.61, 0.18, 0.72, 1.63, 1.98, 0.24, 0.13], "other_optical_frequencies_cm-1": [40, 89, 107, 125, 131, 151, 212, 230, 259, 277, 279, 301, 320, 344, 348, 426, 442, 449, 460, 461, 555, 571, 626, 644, 663, 771], "highest_polar_longitudinal_frequency_cm-1": 773}, "ground_state": {"method": "r²SCAN+U", "program": "dft", "energy_above_hull_meV_per_atom": 2, "magnetic_order": "antiferromagnetic"}, "notes_on_the_results": {"notes": ["Of the 15.4 that the ions add to the mean permittivity, 2.61 comes from the vibration at 338 cm⁻¹ (kinetic energy 59% O and 40% Mn), 2.34 from that at 159 cm⁻¹ (41% Ba, 37% O and 20% Mn) and 1.98 from that at 535 cm⁻¹ (79% O and 21% Mn). The lowest vibration that adds 0.1 or more is at 87 cm⁻¹ (67% Ba, 16% Mn and 13% O), and adds 1.62. The polar vibrations' mean frequency, weighted by what each adds and taken over inverse squares, is 165 cm⁻¹.", "The lowest optical vibration's kinetic energy is 51% O, 32% Ba and 17% Mn, and the highest one's 91% O.", "The structure's symmetry forbids piezoelectricity.", "For comparison, the crystal was relaxed again and calculated wholly in PBEsol, with a U of 3.9 eV on Mn. Its volume there is 1.3% smaller. Its gap on the k-mesh is then 1.84 eV. That gives a mean electronic permittivity of 6.48 and no firm static one, with the lowest vibration at 28i cm⁻¹. That relaxation, and any run in PBEsol with phonons or Berry phases, count in this record's times, but not in its values."]}, "run_times": {"this_property": ["r²SCAN+U finite-difference Γ-point phonons with their ground state (20 atoms, 75 k-points, spin-polarised): 5.0 min on 16 vCPUs (Intel Xeon).", "r²SCAN+U single point with Berry-phase polarisation (20 atoms, 144 k-points, spin-polarised): 60 s on 4 vCPUs (Intel Xeon Platinum 8223CL).", "r²SCAN+U single point with Berry-phase polarisation, 10 runs (20 atoms, 144 k-points, spin-polarised): 18 to 48 s each on 16 vCPUs, summing to 5.4 min.", "HSE06 single point (20 atoms, 32 k-points, spin-polarised): 55 s on 16 vCPUs (AMD EPYC).", "HSE06 DFPT permittivity and Born charges with their ground state (20 atoms, 32 k-points, further k-points of its own for the field's response, spin-polarised): 6.1 min on 32 vCPUs (Intel Xeon).", "PBEsol+U single point, 2 runs (20 atoms, spin-polarised): 19 s (48 k-points) and 39 s (196 k-points) on 4 vCPUs (AMD EPYC).", "PBEsol+U relaxation (20 atoms, 48 k-points, spin-polarised, 5 steps): 32 s on 4 vCPUs (AMD EPYC).", "PBEsol+U single point with band energies (20 atoms, 196 k-points, bands at 48 k-points, spin-polarised): 21 s on 16 vCPUs (AMD EPYC).", "PBEsol+U single point with band energies (20 atoms, 196 k-points, bands at 3 k-points, spin-polarised): 39 s on 4 vCPUs (AMD EPYC).", "PBEsol+U DFPT Γ-point phonons, permittivity and Born charges with their ground state (20 atoms, 75 k-points, further k-points of its own for the field's response, spin-polarised): 1.7 min on 16 vCPUs (AMD EPYC).", "Together these used 7.0 vCPU-hours."]}}